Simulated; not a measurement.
{"formula": "Ba2CrUS6", "space_group": "C2/m", "property": "relaxed structure and formation energy", "method": {"name": "r²SCAN", "program": "dft", "known_error": "On compounds of Pa to Cm in our tests, with or without rVV10, it missed over 50 measured formation enthalpies by 0.07 to 0.08 eV per atom and 147 volumes by 2.2% on average. Its competing phases and elements may have used any of our builds. Put on one zero, their energies agreed within 0.13 meV per atom in nine of ten, but about one magnetic run in fifty ended in another state."}, "notes": ["A learned potential took the relaxation's first steps, and DFT finished it. No distortion of lower symmetry was looked for, except any that an order of spins or orbitals brings, so the crystal may be unstable against one.", "The values with spin–orbit coupling rest on a further run, with no atom moved and the spins started along c. All the others leave it out. With Pa to Cm we haven't tested the coupling's effect on the formation energy against measurement, and it can differ much between functionals and between programs.", "The hull is built from a list of measured and predicted phases of these elements, in the same method. Most of those were relaxed by a learned potential and then loosely by DFT, which in a few left the potential's cell as it was.", "In our tests the cohesive energies of 22 transition metals missed by 0.4 eV per atom on average, and a compound carries its elements' errors in proportion.", "In our tests the cohesive energies of Th to Cm missed by up to 1 eV per atom.", "A label such as S1 counts that element's sites, in the structure's order.", "The formation energy is relative to bcc Ba, antiferromagnetic bcc Cr, α-U and orthorhombic S₈.", "Our list of phases has no other structure of this formula, so none was compared.", "A partly filled 5f shell has several states in r²SCAN, and a calculation can end in one that is up to 0.1 eV per atom above the lowest, with another gap and another ranking of the magnetic orders.", "The moments on uranium are the spins alone, without the orbital moment, which opposes the spin and is usually as large or larger. The real moments on uranium, and their order, may be quite different, or they may vanish.", "Uranium has no stable isotope, so this crystal is radioactive.", "Its gap is called direct or indirect in the zone of the magnetic cell, which is twice as large as the crystal's primitive cell and folds its bands. r²SCAN puts the filled 5f levels of uranium too high and the empty ones too low, so the real gap may be much wider than r²SCAN's.", "r²SCAN can choose the wrong magnetic order, or give one to a crystal that really has none."], "structure": {"cell": {"a": 12.103, "b": 6.956, "c": 7.084, "beta": 125.58}, "sites": [["Ba", "4i", 0.2522, 0, 0.7552], ["Cr", "2a", 0, 0, 0], ["U", "2d", 0, 0.5, 0.5], ["S", "4i", 0.2406, 0, 0.2958], ["S", "8j", 0.0289, 0.2412, 0.7881]], "relaxed_in": "r²SCAN", "before_relaxation": {"source": "a calculated one from the Alexandria database", "space_group": "C2/m", "cell": {"a": 12.119, "b": 6.962, "c": 7.084, "beta": 125.54}, "sites": [["Ba", "4i", 0.2522, 0, 0.755], ["Cr", "2a", 0, 0, 0], ["U", "2d", 0, 0.5, 0.5], ["S", "4i", 0.24, 0, 0.2908], ["S", "8j", 0.0264, 0.2406, 0.7862]]}}, "values": {"formation_energy_eV_per_atom": -1.866, "energy_above_hull_meV_per_atom": 0, "cohesive_energy_eV_per_atom": 4.94, "band_gap_eV": 1.02, "gap_is_direct": true, "least_direct_gap_eV": 1.02, "density_g_per_cm3": 5.18, "volume_Å3_per_atom": 24.25, "magnetic_order": "antiferromagnetic", "kind_of_order_is_decided_in_this_method": true, "net_moment_μB_per_formula_unit": 0.0, "formation_energy_with_spin_orbit_eV_per_atom": -1.875, "band_gap_with_spin_orbit_eV": 0.95, "dimensions_of_bonding": 3, "is_polar": false, "nearest_neighbours_Å": {"Cr–S": 2.4, "U–S": 2.58, "Ba–S": 3.17}, "neighbours": {"Ba": "12 S at 3.17 to 3.91 Å [BaS₁₂ cuboctahedron]", "Cr": "6 S (2 at 2.40 and 4 at 2.41 Å) [CrS₆ octahedron]", "U": "6 S (2 at 2.58 and 4 at 2.59 Å) [US₆ octahedron]", "S1": "1 Cr at 2.40 Å, 1 U at 2.58 Å and 4 Ba (1 at 3.17, 2 at 3.50 and 1 at 3.91 Å)", "S2": "1 Cr at 2.41 Å, 1 U at 2.59 Å and 4 Ba at 3.28 to 3.74 Å"}, "lowest_mixture_of_other_formulas": [{"formula": "BaCr2S4", "space_group": "Pmmn", "share_of_atoms": 0.35, "formation_energy_eV_per_atom": -1.477, "structure_is_by_analogy": true}, {"formula": "BaUS3", "space_group": "Pnma", "share_of_atoms": 0.333, "formation_energy_eV_per_atom": -2.133, "structure_is_from": "the Materials Project"}, {"formula": "Ba3US6", "space_group": "R-3c", "share_of_atoms": 0.167, "formation_energy_eV_per_atom": -2.074, "structure_is_from": "Alexandria"}, {"formula": "Ba2US6", "space_group": "P4_2/nmc", "share_of_atoms": 0.15, "formation_energy_eV_per_atom": -1.771, "structure_is_from": "the Materials Project"}], "energy_above_that_mixture_meV_per_atom": -27}, "notes_on_the_results": {"notes": ["Through its 12 S, Ba shares faces with 6 Ba, 4 Cr and 4 U, and corners with 12 Ba. Through its 6 S, Cr shares faces with 8 Ba, and corners with 6 U. Through its 6 S, U shares faces with 8 Ba, and corners with 6 Cr.", "By learned potentials' estimate, a mixture with Ba₄Cr₂US₉ (from the Materials Project, space group P321), which is not calculated here, lies about 6 meV per atom below the lowest calculated mixture of competing phases. The estimate rests on a structure that a learned potential relaxed, and DFT didn't."]}, "run_times": {"relaxation_and_ground_state": ["The learned potential PET-OMat, first guess at the structure, which DFT may not use (10 atoms): 9 s on 4 vCPUs (AMD EPYC).", "r²SCAN single point, 10 runs: from 7 s (10 atoms, 48 k-points, light settings) to 37 s (20 atoms, 24 k-points, spin-polarised, light settings) on 4 vCPUs, summing to 3.6 min.", "r²SCAN single point, 6 runs (spin-polarised): from 6 s (20 atoms, 24 k-points, light settings) to 31 s (10 atoms, 162 k-points) on 16 vCPUs, summing to 92 s.", "r²SCAN relaxation (10 atoms, 48 k-points, spin-polarised, 6 steps): 67 s on 16 vCPUs (Intel Xeon).", "r²SCAN single point with band energies, 3 runs (20 atoms, spin-polarised): from 10 s (18 k-points, bands at 11 k-points) to 54 s (90 k-points, bands at 39 k-points) on 16 vCPUs, summing to 94 s.", "r²SCAN+SOC single point with band energies (20 atoms, 18 k-points, bands at 11 k-points): 53 s on 16 vCPUs (Intel Xeon).", "Together these used 97 vCPU-minutes."]}}